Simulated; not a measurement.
{"formula": "C14H16N6O2", "space_group": "Cc", "property": "effective masses", "method": {"name": "r²SCAN+rVV10 without spin–orbit coupling or phonons, as the bare bands' conductivity masses, averaged over each edge's carriers at 300 K", "program": "The DFT code and BoltzTraP2 26.3.1"}, "notes": ["A carrier's mass is the harmonic mean over directions.", "The distance to the next band is the least at one k-point, among the states within 0.1 eV of the edge.", "A density-of-states mass gives the effective density of states at 300 K, and can lie under the conductivity mass where a band isn't parabolic.", "Values are capped at 50 mₑ. A heavier mass is only rough, and the interpolation's noise can make it far too light.", "The remaining notes are on the crystal's structure and ground state.", "In a crystal of molecules, the gap in r²SCAN+rVV10 was typically 35 to 45% narrower than by G₀W₀ in our tests."], "values": {"electron_mass_mₑ": 22, "electron_masses_by_direction_mₑ": {"at 5° from c": 11, "along b": 32, "at 5° from the normal to the bc plane": "over 50"}, "electron_density_of_states_mass_mₑ": 10, "effective_density_of_conduction_states_at_300_K_per_cm3": 8e+20, "conduction_bottom_at": "Γ", "distance_to_the_next_conduction_band_eV": 0.0, "hole_mass_mₑ": 11, "hole_masses_by_direction_mₑ": {"at 18° from the normal to the ab plane": 7.2, "at 18° from a": 13, "along b": 19}, "hole_density_of_states_mass_mₑ": 6.0, "effective_density_of_valence_states_at_300_K_per_cm3": 3.7e+20, "valence_top_at": "Γ", "distance_to_the_next_valence_band_eV": 0.0}, "structure": {"cell": {"a": 24.484, "b": 7.435, "c": 8.117, "beta": 106.93}, "sites": [["C", "4a", 0, 0.0245, 0], ["C", "4a", 0.0283, 0.3751, 0.4935], ["C", "4a", 0.0513, 0.0508, 0.4638], ["C", "4a", 0.0963, 0.0315, 0.9232], ["C", "4a", 0.1321, 0.1082, 0.3994], ["C", "4a", 0.1868, 0.0997, 0.3554], ["C", "4a", 0.223, 0.3546, 0.9754], ["C", "4a", 0.2291, 0.3369, 0.8114], ["C", "4a", 0.2808, 0.2728, 0.7967], ["C", "4a", 0.3131, 0.247, 0.1043], ["C", "4a", 0.3234, 0.2271, 0.9443], ["C", "4a", 0.3513, 0.2652, 0.4339], ["C", "4a", 0.3565, 0.1961, 0.2666], ["C", "4a", 0.4724, 0.0978, 0.862], ["H", "4a", 0.0097, 0.1546, 0.0633], ["H", "4a", 0.1064, 0.4363, 0.3058], ["H", "4a", 0.1022, 0.1742, 0.9117], ["H", "4a", 0.1824, 0.0179, 0.2408], ["H", "4a", 0.1835, 0.4051, 0.9932], ["H", "4a", 0.201, 0.2336, 0.3314], ["H", "4a", 0.1941, 0.3715, 0.6996], ["H", "4a", 0.2202, 0.038, 0.46], ["H", "4a", 0.2879, 0.26, 0.6716], ["H", "4a", 0.3092, 0.3239, 0.4136], ["H", "4a", 0.3591, 0.1581, 0.5301], ["H", "4a", 0.3645, 0.1784, 0.9385], ["H", "4a", 0.3833, 0.3692, 0.486], ["H", "4a", 0.4461, 0.1002, 0.5058], ["H", "4a", 0.4654, 0.459, 0.3802], ["H", "4a", 0.4845, 0.4364, 0.0843], ["O", "4a", 0.099, 0.4575, 0.7208], ["O", "4a", 0.459, 0.1951, 0.7344], ["N", "4a", 0.0469, 0.4923, 0.6132], ["N", "4a", 0.0616, 0.2303, 0.4651], ["N", "4a", 0.1109, 0.2673, 0.4253], ["N", "4a", 0.2637, 0.3121, 0.1191], ["N", "4a", 0.3958, 0.0897, 0.2469], ["N", "4a", 0.4392, 0.0408, 0.387]], "relaxed_in": "r²SCAN+rVV10", "starting_structure": "a measured one from the Crystallography Open Database"}, "ground_state": {"method": "r²SCAN+rVV10", "program": "dft", "energy_above_hull_meV_per_atom": 278, "magnetic_order": "none"}, "notes_on_the_results": {"notes": ["Electrons, whose edge lies at Γ: 11.2 mₑ at 5° from c, 31.8 along b and 63 at 5° from the normal to the bc plane, with a harmonic mean of 21.9. Their density-of-states mass, with all bands and valleys, is 10.1 mₑ. At the edge's own wavevector, the next band lies 0.09 eV higher. Among the states within 0.1 eV of the edge, that vertical distance falls to zero."], "on_the_method": {"known_error": "We have no test on crystals of molecules or on bands as narrow as its electrons' and holes', whose masses depend strongly on the functional, and whose real carriers often hop as small polarons."}}, "run_times": {"this_property": ["r²SCAN+rVV10 single point with band energies, 4 runs (76 atoms, 15 k-points): from 38 s (bands at 31 k-points) to 5.0 min (bands at 320 k-points) on 16 vCPUs (Intel Xeon), summing to 10 min.", "BoltzTraP2, band interpolation and Boltzmann transport (76 atoms, 6 bands, 93 irreducible k-points): 2 s on 4 vCPUs (AMD EPYC).", "Together these used 2.8 vCPU-hours."]}}